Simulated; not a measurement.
{"formula": "SnPo", "space_group": "R3m", "property": "Bader charges", "method": {"name": "r²SCAN+rVV10, with Bader's analysis of the density", "program": "our DFT code", "known_error": "In our tests on over 100 crystals, our DFT code's and VASP's mean charges of an element differed by 0.01 e in the median, and by about 0.3 e at most, in perchlorates, where our DFT code's match a calculation with all the electrons."}, "notes": ["A Bader charge is not an oxidation state: in a salt it's usually smaller, and in an alloy it also counts how the atoms share the space.", "Our own script averages the atoms' charges, and gives any maximum of the density on a bond between two like atoms of a non-metal or metalloid to those atoms.", "The values leave out spin–orbit coupling.", "The remaining notes are on the crystal's structure and ground state.", "Nearly all the compounds of Po from which the hull is built are copies of like elements' compounds, so a missing competing phase is likelier than usual.", "Without spin–orbit coupling, the gap in r²SCAN+rVV10 of a compound of Pb, Bi or Po can be far wider than the real one, as it is in PbTe and Bi₂Te₃.", "With spin–orbit coupling a gap in r²SCAN+rVV10 is usually too narrow, so it needn't be nearer the real one than the gap without."], "caution": "The crystal's structure or ground state is in some doubt; see the notes after the results.", "values": {"mean_charges_e": {"Sn": 0.49, "Po": -0.49}, "mean_basin_volumes_Å3": {"Sn": 28.5, "Po": 40.1}}, "structure": {"cell": {"a": 4.559, "c": 11.433}, "sites": [["Sn", "3a", 0, 0, 0], ["Po", "3a", 0, 0, 0.4801]], "relaxed_in": "r²SCAN+rVV10", "starting_structure": "a guess, made by putting other elements into another crystal's structure, with its cell estimated from like compounds, by learned potentials and a fit to DFT's volumes"}, "ground_state": {"method": "r²SCAN+rVV10", "program": "our DFT code", "energy_above_hull_meV_per_atom": 0, "magnetic_order": "none"}, "notes_on_the_results": {"notes": ["The remaining notes are on the crystal's structure and ground state.", "The crystal's strongest bonds, judged by their lengths, formed layers before its relaxation, and now form a three-dimensional network."]}, "run_times": {"this_property": ["Our DFT code, r²SCAN+rVV10 single point with Bader charges (2 atoms, 8×8×8 k-mesh): 14 s on 4 vCPUs (Intel Xeon)."]}}